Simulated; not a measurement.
{"formula": "CsCu2TaSe4", "space_group": "Ama2", "property": "electric field gradients and quadrupole couplings", "method": {"name": "r²SCAN+rVV10", "program": "dft", "known_error": "In our tests on 74 crystals, 83 quadrupole couplings of various elements lay typically 10% from the measured ones, and within 25% four times in five, though small ones can be far off."}, "notes": ["The gradients are for atoms at rest. Vzz is the tensor's principal value of largest size. A coupling is the size of eQVzz/h, for the isotope's tabulated quadrupole moment Q (Stone, IAEA, INDC(NDS)-0833, 2021). A site's number counts its element's sites in the structure's order.", "Spin–orbit coupling is left out, which can move the gradients at and beside Ta. In our tests it moved some heavy elements' by next to nothing, and Bi's in Bi₂Se₃ by over half.", "The remaining notes are on the crystal's structure and ground state.", "r²SCAN+rVV10 puts Cu's and Ag's filled d levels too high, so such a compound's gap is typically 0.6 to 1.1 eV too narrow, and can close."], "structure": {"cell": {"a": 7.754, "b": 19.65, "c": 5.698}, "sites": [["Cs", "4b", 0.25, 0.184, 0], ["Cu", "4a", 0, 0, 0.2633], ["Cu", "4b", 0.25, 0.3977, 0.2497], ["Ta", "4b", 0.25, 0.3952, 0.7502], ["Se", "4b", 0.25, 0.2973, 0.498], ["Se", "4b", 0.25, 0.4974, 0.5037], ["Se", "8c", 0.0036, 0.1031, 0.498]], "relaxed_in": "r²SCAN+rVV10", "starting_structure": "a calculated one from the Open Quantum Materials Database"}, "values": {"sites": {"Cs": {"Vzz_1e21_V_per_m2": -1.97, "asymmetry": 0.75, "isotope": "133Cs", "quadrupole_coupling_size_MHz": 0.163, "highest_NQR_line_MHz": 0.033}, "Cu1": {"Vzz_1e21_V_per_m2": -1.28, "asymmetry": 0.8, "Vzz_axis": "at 47° to its shortest bond (to Se)", "isotope": "63Cu", "quadrupole_coupling_size_MHz": 6.82, "highest_NQR_line_MHz": 3.75}, "Cu2": {"Vzz_1e21_V_per_m2": -1.61, "asymmetry": 0.25, "Vzz_axis": "at 35° to its shortest bond (to Se)", "isotope": "63Cu", "quadrupole_coupling_size_MHz": 8.59, "highest_NQR_line_MHz": 4.34}, "Ta": {"Vzz_1e21_V_per_m2": -5.64, "asymmetry": 0.05, "isotope": "181Ta", "quadrupole_coupling_size_MHz": 432, "highest_NQR_line_MHz": 92.6}, "Se1": {"Vzz_1e21_V_per_m2": 10.2, "asymmetry": 0.11}, "Se2": {"Vzz_1e21_V_per_m2": -4.96, "asymmetry": 0.19}, "Se3": {"Vzz_1e21_V_per_m2": 9.77, "asymmetry": 0.51}}}, "ground_state": {"method": "r²SCAN+rVV10", "program": "dft", "energy_above_hull_meV_per_atom": 0, "magnetic_order": "none"}, "notes_on_the_results": {"notes": ["By Löwdin's projections, Cu1's d orbitals hold 9.75 electrons, and dxy + dx²−y² − (dxz + dyz)/2 − dz² is +0.03, with z along the axis of Vzz; Cu2's d orbitals hold 9.75 electrons, and dxy + dx²−y² − (dxz + dyz)/2 − dz² is +0.02, with z along the axis of Vzz. These counts move charge from anions to cations, so they compare only between sites with like neighbours, and to about 0.03 electron. A positive imbalance makes Vzz more positive, but uneven p orbitals, which aren't counted, often outweigh it."]}, "run_times": {"this_property": ["r²SCAN+rVV10 single point with electric field gradients (16 atoms, 120 k-points): 27 s on 16 vCPUs (Intel Xeon).", "r²SCAN+rVV10 single point (16 atoms, 120 k-points): 40 s on 16 vCPUs (Intel Xeon).", "Together these used 18 vCPU-minutes."]}}